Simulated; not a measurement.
{"formula": "Sr2RhF8", "space_group": "C2/m", "property": "refractive index and optical absorption", "method": {"name": "r²SCAN by independent particles, moved to HSE06's gap, without excitons, local fields, phonons or spin–orbit coupling", "program": "dft", "known_error": "We have no test on magnets, and in our tests on 54 other crystals with direct gaps over 1.2 eV, it missed the refractive index measured below the gap by 3% on average."}, "notes": ["The onsets share the error of HSE06's gap. In our one test on a magnet of a 4d or 5d metal HSE06's gap was about 2 eV wider than the measured one, and in 44 magnetic insulators of 3d metals it missed by 0.7 eV on average.", "The remaining notes are on the crystal's structure and ground state.", "r²SCAN can choose the wrong magnetic order, or give one to a crystal that really has none."], "caution": "Some of these results are doubtful; see the notes after them.", "values": {"refractive_index_at_long_wavelengths": 1.58, "electronic_permittivity": 2.51, "refractive_index_at_589_nm": 1.62, "refractive_index_at_589_nm_by_polarisation": {"along b": 1.57, "at 39° from c": 1.6, "at 18° from a": 1.7}, "birefringence_at_long_wavelengths": 0.096, "birefringence_at_589_nm": 0.124, "abbe_number": null, "onset_of_direct_absorption_at_1_per_μm_eV": 2.32, "onset_above_band_gap_eV": 0.03, "onset_of_direct_absorption_at_10_per_μm_eV": 4.78, "direct_absorption_at_589_nm_per_μm": 0, "efficiency_of_an_ideal_solar_cell_0.5_μm_thick_by_direct_absorption_percent": 3.7}, "structure": {"cell": {"a": 10.079, "b": 7.609, "c": 4.692, "beta": 110.11}, "sites": [["Sr", "4i", 0.3386, 0, 0.6388], ["Rh", "2a", 0, 0, 0], ["F", "4i", 0.1143, 0, 0.758], ["F", "4i", 0.4088, 0, 0.1903], ["F", "8j", 0.1264, 0.1749, 0.2542]], "relaxed_in": "r²SCAN", "starting_structure": "a calculated one from the Alexandria database"}, "ground_state": {"method": "r²SCAN", "program": "dft", "energy_above_hull_meV_per_atom": 19, "magnetic_order": "antiferromagnetic"}, "notes_on_the_results": {"notes": ["Every transition is moved up by 1.84 eV, which makes the least direct gap 2.32 eV, as in HSE06. The band gap in HSE06 is 2.30 eV, and without phonons nothing is absorbed between the two.", "The transition across r²SCAN's least direct gap is forbidden or nearly so: its Kane energy 2|p|²/m is under 0.01 eV. No transition at that point up to 3.0 eV higher has a mean Kane energy of 1 eV.", "Some polarisation reaches 1 per μm at 2.32 eV, and each has done so by 3.70 eV. But they don't all reach it at once until 4.63 eV.", "Up to 9 eV, the mean ε₂, smoothed, has peaks of 0.19 at 3.4 eV, 0.41 at 3.9 eV, 0.98 at 4.9 eV and 1.3 at 5.5 eV.", "The mean index rises by 0.0017 from 656 to 486 nm, for an Abbe number of 377.8, which doesn't count, since the crystal absorbs at or near those wavelengths.", "Sunlight (AM1.5G) offers 9.0 mA/cm² above the band gap of 2.30 eV, of which a film 500 nm thick on a mirror, with no reflection at its front, absorbs 2.0. With only the radiative loss of a perfect absorber with that gap, a film's efficiency would be 3.7%. That is as uncertain as the absorption near the edge.", "The shift exceeds the gap that it corrects, so the strength of the absorption near the edge is uncertain. Where that absorption is strong, the index is uncertain too, even at long wavelengths. In a magnet one shift for all transitions is crude, and those within an ion's own shell, which colour many such crystals, are missing.", "The remaining notes are on the crystal's structure and ground state.", "Without a U, the gap in r²SCAN of a compound with moments on an open d shell can be several times too narrow.", "The ground state leaves out spin–orbit coupling, which is strong on Rh, and can change or remove the moments, and with them the order and any gap."]}, "run_times": {"this_property": ["HSE06 single point with band energies (22 atoms, 30 k-points, bands at 5 k-points, spin-polarised): 59 s on 16 vCPUs (AMD EPYC).", "r²SCAN single point with independent-particle optics, 2 runs (22 atoms, 128 k-points, spin-polarised): 71 s (1 k-point for the optics, 56 empty bands) and 37 min (101 empty bands) on 16 vCPUs.", "Together these used 10 vCPU-hours."]}}